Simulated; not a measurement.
{"formula": "Ba2PdAl2", "space_group": "R-3m", "property": "Bader charges", "method": {"name": "r²SCAN, with Bader's analysis of an all-electron density by linearised augmented plane waves (LAPW), on the structure that was relaxed by PAW", "program": "The DFT code, after a first analysis in the DFT code", "known_error": "LAPW is used since a first analysis by PAW showed a very flat density between the atoms. There a small change of the density can create, remove or multiply the electrons outside the atoms, and the DFT code warns that even a small error or strain can change an atom's charge by over 1 e. We give no figure for LAPW's own error, and these values are for one functional, one volume and one k-mesh, and for its default basis. A larger basis can still change or remove a faint maximum."}, "notes": ["A Bader charge is not an oxidation state: in a salt it's usually smaller, and in an alloy it also counts how the atoms share the space.", "Our own script averages the atoms' charges, and gives any maximum of the density on a bond between two like atoms of a non-metal or metalloid to those atoms.", "Electrons between the atoms, as in an electride, count as an atom's unless the density has a maximum there."], "caution": "The crystal's structure or ground state is in some doubt; see the notes after the results.", "structure": {"cell": {"a": 4.359, "c": 30.57}, "sites": [["Ba", "6c", 0, 0, 0.4307], ["Pd", "3a", 0, 0, 0], ["Al", "6c", 0, 0, 0.3151]], "relaxed_in": "r²SCAN", "starting_structure": "a calculated one from the Alexandria database"}, "values": {"mean_charges_e": {"Ba": 0.72, "Pd": -2.93, "Al": 0.77}, "mean_basin_volumes_Å3": {"Ba": 47.3, "Pd": 36.1, "Al": 18.0}, "electrons_outside_the_atoms_per_formula_unit": 0.03}, "ground_state": {"method": "r²SCAN", "program": "dft", "energy_above_hull_meV_per_atom": null, "magnetic_order": "antiferromagnetic"}, "notes_on_the_results": {"notes": ["The density has maxima away from the nuclei, whose 0.03 electrons per formula unit belong to no atom.", "Those maxima are faint: on the way to a nearby nucleus the density falls by at most 0.13%. The charges of a formula unit's atoms add up to the electrons outside the atoms, and so depend on them too.", "No other run in this record confirms LAPW's figures.", "The LAPW run was spin-polarised, and its cell of 10 atoms ended with an absolute magnetisation of 2.89 μB, for the first analysis's 2.89. Its warning lost_moment compares with the moments that it began with.", "The remaining notes are on the crystal's structure and ground state.", "Only some starts reach its moments, and DFT often gives such a metal moments that the real one lacks, so this one's may not be real."]}, "run_times": {"this_property": ["r²SCAN single point with Bader charges (10 atoms, 361 k-points, spin-polarised): 29 s on 16 vCPUs (AMD EPYC).", "r²SCAN all-electron LAPW single point with Bader charges (10 atoms, 361 k-points, spin-polarised): 10 min on 4 vCPUs (Intel Xeon).", "Together these used 49 vCPU-minutes."]}}